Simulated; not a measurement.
{"formula": "Y2Ti2O7", "space_group": "C2/m", "property": "spin–orbit splittings at the band edges", "method": {"name": "r²SCAN with spin–orbit coupling", "program": "dft", "known_error": "In our tests on 11 semiconductors with no atom heavier than tellurium, r²SCAN's split-off energies were typically 5% under the measured ones (in Carrier and Wei, arXiv:cond-mat/0403409), while its gaps are usually too narrow, and its spin splittings have had only one test against measurement (Sakano et al., arXiv:1205.3005)."}, "notes": ["The bands, and so the gap, were made self-consistent with spin–orbit coupling, with no atom moved.", "The crystal has an inversion, which with time reversal keeps every level twofold, so no band's spins are split.", "Coordinates of k are in the reciprocal axes of the conventional cell.", "The remaining notes are on the crystal's structure and ground state.", "In a wide-gap oxide of Ti, V, Nb, Ta, Mo or W, the gap in r²SCAN is typically 0 to 15% below the measured edge of absorption, by our tests."], "caution": "The crystal's structure or ground state is in some doubt; see the notes after the results.", "values": {"r²SCAN_gap_without_the_coupling_eV": 4.39, "r²SCAN_gap_with_the_coupling_eV": 4.39, "valence_top_at": "zone-boundary point k = (0, 1, 0)", "conduction_bottom_at": "near k = (0.35, 0.03, −0.15)", "valence_spin_splitting_meV": 0, "valence_spin_splitting_coefficient_α_eV_Å": 0, "conduction_spin_splitting_meV": 0, "conduction_spin_splitting_coefficient_α_eV_Å": 0}, "structure": {"cell": {"a": 6.768, "b": 9.361, "c": 5.218, "beta": 101.17}, "sites": [["Y", "4g", 0, 0.3098, 0], ["Ti", "4i", 0.2449, 0, 0.4027], ["O", "2c", 0, 0, 0.5], ["O", "4i", 0.4219, 0, 0.7226], ["O", "8j", 0.2337, 0.1626, 0.2082]], "relaxed_in": "r²SCAN", "starting_structure": "a calculated one from the Alexandria database"}, "ground_state": {"method": "r²SCAN", "program": "dft", "energy_above_hull_meV_per_atom": 43, "magnetic_order": "none"}, "notes_on_the_results": {"notes": ["Without the coupling, neither edge is a threefold level that lies clear of the other bands, so no split-off energy is given.", "The remaining notes are on the crystal's structure and ground state.", "The crystal lies 43 meV per atom above another structure of this formula, one built by analogy with a form of Nd₂Ti₂O₇, in space group P2_1.", "Another structure of this formula, a measured one (COD 4030878) in space group Fd-3m, lies 34 meV per atom below the crystal."]}, "run_times": {"this_property": ["r²SCAN+SOC single point with band energies (11 atoms, 64 k-points, with a search for the band edges over many further k-points): 9 s on 16 vCPUs (AMD EPYC)."]}}